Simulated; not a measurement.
{"material": "amorphous Ga₃₉Zn₃₉In₂₂ oxide", "nominal_atomic_percent": {"Ga": 16.92, "In": 9.54, "O": 56.62, "Zn": 16.92}, "how_its_cells_were_made": "The learned potential PET-MAD-S 1.6 cooled 6 melts of about 98 atoms (starting temperature 3300 to 3500 K) at 72 to 76 K/ps, with its pressure corrected to DFT's, to 45% of their starting temperature, and then to 300 K in a few ps. VASP, in r²SCAN+rVV10 without spin, then relaxed each glass's atoms and volume at 0 K. Springs kept the hot anions from pairing. So fast a quench leaves more disorder than a real glass has, and the composition may really crystallise or unmix.", "cell": "Number 5 of 6. One cell's values scatter about the glass's.", "atoms_in_the_cell": {"Ga": 16, "In": 10, "O": 55, "Zn": 16}, "structure": {"method": "A learned potential's quench, last relaxed in r²SCAN+rVV10 by our DFT code.", "cubic_cell_side_angstrom": 10.693, "positions_angstrom": {"Ga": [[2.03, 6.8, 6.74], [8.73, 10.09, 6.81], [4.6, 5.58, 4.93], [9.81, 5.51, 1.79], [8.85, 9.16, 3.75], [9.89, 7.47, 8.39], [8.2, 2.5, 7.19], [3.3, 9.78, 1.11], [9.96, 8.58, 0.87], [0.72, 9.3, 6.16], [0.12, 2.38, 5.16], [2.88, 1.07, 5.06], [7.98, 1.2, 4.16], [3.92, 10.33, 8.76], [5.1, 7.61, 0.01], [3.08, 5.33, 9.57]], "In": [[6.08, 9.59, 2.68], [3.19, 8.5, 4.36], [4.6, 4.82, 1.89], [0.43, 0.31, 2.5], [8.66, 0.93, 10.04], [4.99, 7.45, 7.5], [2.0, 6.85, 1.41], [7.71, 3.43, 1.73], [0.2, 4.0, 9.82], [0.84, 10.19, 9.92]], "O": [[8.38, 5.05, 2.91], [3.74, 7.03, 5.77], [5.69, 4.72, 3.71], [2.28, 10.08, 5.45], [4.89, 9.53, 7.43], [3.0, 8.47, 2.33], [10.53, 1.92, 9.49], [10.67, 3.84, 4.13], [1.74, 2.12, 6.11], [6.81, 2.15, 3.07], [0.5, 6.2, 2.77], [1.07, 8.39, 0.32], [1.37, 7.71, 5.11], [2.16, 3.65, 8.78], [8.1, 0.83, 7.98], [10.01, 10.62, 0.7], [2.05, 1.39, 3.42], [2.15, 0.08, 8.5], [8.99, 7.03, 1.12], [1.48, 5.13, 6.18], [7.33, 3.8, 8.12], [10.01, 2.93, 6.82], [10.5, 10.62, 7.12], [4.7, 0.2, 1.7], [7.7, 2.81, 5.4], [2.0, 0.37, 0.93], [7.22, 2.31, 0.04], [6.12, 6.15, 6.28], [7.17, 10.18, 10.51], [3.88, 6.28, 0.43], [4.66, 1.17, 9.38], [10.06, 5.65, 8.62], [6.14, 7.35, 9.25], [3.2, 5.58, 3.4], [9.3, 5.98, 5.59], [9.56, 8.78, 9.66], [3.15, 6.63, 8.26], [7.68, 7.75, 3.89], [5.08, 9.25, 4.41], [3.97, 9.08, 10.23], [4.35, 4.06, 6.02], [9.9, 1.13, 4.11], [7.5, 10.66, 5.51], [5.93, 7.84, 1.61], [8.28, 8.31, 7.46], [9.71, 8.98, 5.35], [4.71, 4.4, 9.1], [0.77, 7.99, 7.56], [9.66, 3.97, 0.82], [6.48, 4.96, 0.91], [1.56, 5.31, 0.04], [7.93, 10.45, 2.85], [4.64, 1.38, 5.21], [3.86, 3.14, 0.96], [10.41, 9.0, 2.73]], "Zn": [[0.76, 1.5, 7.82], [5.58, 10.46, 5.85], [8.72, 4.36, 4.65], [2.67, 3.73, 6.89], [5.69, 2.92, 4.59], [3.23, 1.71, 1.95], [3.7, 2.73, 9.7], [10.31, 4.91, 6.86], [5.84, 0.85, 0.17], [10.4, 7.08, 4.41], [7.49, 8.76, 9.31], [7.73, 7.14, 5.78], [6.53, 4.07, 9.87], [5.73, 4.45, 7.33], [7.3, 6.61, 2.24], [1.52, 4.96, 4.08]]}}, "density": {"method": "The volume that VASP's r²SCAN+rVV10 gave after the learned potential's quench.", "known_error": "It was 4% from the measured density (root mean square) in 45 oxide glasses and dense films.", "g_per_cm3": 5.69}, "thermal_conductivity": {"method": "Calculated by the harmonic theory of Allen and Feldman, in r²SCAN+rVV10 without spin, by our plane-wave PAW DFT code. That relaxed the cell's atoms again at its volume, to 0.003 eV/Å, and found its force constants by perturbation theory, at 500 eV and Γ. They were interpolated to 4×4×4 wavevectors, with the long-ranged forces of the Born charges. A mode's diffusivity sums its couplings to the others by the heat flux, and we gave that sum's delta function a Gaussian's standard deviation of 1 meV, which is four spacings of the lower half of the modes. The modes have Bose–Einstein statistics, and the structure is frozen at every temperature. Anharmonicity, the long free paths of sound waves, any electrons' heat and a film's interfaces are left out.", "known_error": "It usually reads low, and it failed its check on films. For about 55 bulk oxide glasses at room temperature, it gave a median 0.8 of the measured value, and 0.65 to 1.1 for eight in ten. About a quarter of those were measured as diffusivities, which we multiplied by our own heat capacities. For 19 oxide and nitride films the median was 0.8 too, but that range was 0.5 to 1.6, and it predicted the changes between one laboratory's films no better than assuming none. In–Zn and In–Ga–Zn oxides read 0.45 to 0.75, and no oxide of Hf or Zr could be checked. Other temperatures are nearly unchecked, and the cold values can be much lower still, as Si₃N₄'s was at 100 K.", "cautions": ["Some of these results are doubtful; see the notes after them."], "at_300_k_w_per_m_k": 0.758, "along_x_y_and_z_at_300_k_w_per_m_k": [0.796, 0.712, 0.765], "by_temperature_w_per_m_k": {"100 K": 0.445, "150 K": 0.572, "200 K": 0.657, "250 K": 0.717, "300 K": 0.758, "400 K": 0.808, "500 K": 0.835, "600 K": 0.851}, "notes_on_the_results": {"cautions": ["In this cell, some interpolated modes away from Γ are imaginary, and are left out."]}}, "dielectric_response": {"method": "Perturbation theory in r²SCAN+rVV10 by our DFT code, on a shifted 2×2×2 mesh, with the ions' part from the harmonic modes at Γ. One soft mode can dominate that part in a cell.", "known_error": "These weren't themselves checked against measurements. In 356 oxide cells both constants were a median 2% above those of a method in VASP, whose static constant erred by about 25% against measured oxides. That one was 1.6 to 1.8 times too high for five of nine films with much La or Zr, and only 0.4 to 0.6 of the four highest measured constants, those of Nb₂O₅, SrTa₂O₆, LaLuO₃ and a bismuth borate.", "electronic_dielectric_constant": 3.99, "static_dielectric_constant": 14.4, "mean_born_charges_e": {"Ga": 2.85, "In": 3.17, "O": -2.03, "Zn": 2.13}}, "run_times": ["r²SCAN+rVV10 relaxation, perturbation theory with a field and Allen–Feldman sums in our DFT code (97 atoms): 592 s on 16 vCPUs (AMD EPYC)."]}